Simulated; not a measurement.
{"formula": "NiTeF2", "space_group": "R-3m", "property": "relaxed structure and formation energy", "method": {"name": "r²SCAN+U+rVV10 (U = 2.4 eV on Ni)", "program": "dft", "known_error": "On oxides and halides with a U in our tests, it missed measured formation enthalpies by 0.03 eV per atom and volumes by 2% on average; but in 131 F-rich crystals, r²SCAN+rVV10, mostly without a U, made every volume smaller than the measured one, by 6% on average. Its competing phases and elements may have used any of our builds. Put on one zero, their energies agreed within 0.13 meV per atom in nine of ten, but about one magnetic run in fifty ended in another state."}, "notes": ["A learned potential took the relaxation's first steps, and DFT finished it. No distortion of lower symmetry was looked for, except any that an order of spins or orbitals brings, so the crystal may be unstable against one.", "The values with spin–orbit coupling rest on a further run, with no atom moved and the spins started along c. All the others leave it out.", "The hull is built from a list of measured and predicted phases of these elements, in the same method. Most of those were relaxed by a learned potential and then loosely by DFT, which in a few left the potential's cell as it was.", "The energies of the metals with a U, and of O₂, F₂ and Cl₂, each have a shift that is fitted to measured formation enthalpies.", "In our tests on fluorides of Cr and Co, the method favoured the metal's higher valence by about 0.2 eV per metal atom, which bears on the energy above the hull.", "The states at the Fermi level are averaged over about 0.1 eV.", "The formation energy is relative to Ni's fitted energy, trigonal Te and F₂'s fitted energy.", "Our list of phases has no other structure of this formula, so none was compared.", "r²SCAN+U+rVV10 can choose the wrong magnetic order, or give one to a crystal that really has none."], "caution": "Some of these results are doubtful; see the notes after them.", "values": {"formation_energy_eV_per_atom": -1.48, "energy_above_hull_meV_per_atom": 240, "band_gap_eV": 0.0, "states_at_fermi_level_per_eV_per_atom": 0.23, "unenhanced_sommerfeld_coefficient_mJ_per_K2_per_mol_of_atoms": 0.54, "density_g_per_cm3": 5.0, "volume_Å3_per_atom": 18.63, "magnetic_order": "ferromagnetic", "kind_of_order_is_decided_in_this_method": false, "net_moment_μB_per_formula_unit": 2.0, "formation_energy_with_spin_orbit_eV_per_atom": -1.484, "band_gap_with_spin_orbit_eV": 0.0, "states_at_fermi_level_with_spin_orbit_per_eV_per_atom": 0.25, "dimensions_of_bonding": 2, "is_polar": false, "nearest_neighbours_Å": {"Ni–F": 2.03, "Te–Te": 3.1}, "neighbours": {"Ni": "6 F at 2.03 Å [NiF₆ octahedron, angles 80 to 100°]", "Te": "6 Te at 3.10 Å", "F": "3 Ni at 2.03 Å"}, "shortest_distances_of_other_pairs_Å": {"Ni–Ni": 3.1}, "lowest_mixture_of_other_formulas": [{"formula": "NiF2", "space_group": "P4_2/mnm", "share_of_atoms": 0.75, "formation_energy_eV_per_atom": -2.294, "structure_is_from": "the Materials Project"}, {"formula": "Te", "share_of_atoms": 0.25}], "energy_above_that_mixture_meV_per_atom": 240}, "structure": {"cell": {"a": 3.098, "c": 26.896}, "sites": [["Ni", "3a", 0, 0, 0], ["Te", "3b", 0, 0, 0.5], ["F", "6c", 0, 0, 0.3687]], "relaxed_in": "r²SCAN+U+rVV10 (U = 2.4 eV on Ni)", "before_relaxation": {"source": "a calculated one from the Alexandria database", "space_group": "R-3m", "cell": {"a": 3.131, "c": 27.898}, "sites": [["Ni", "3a", 0, 0, 0], ["Te", "3b", 0, 0, 0.5], ["F", "6c", 0, 0, 0.3678]]}}, "notes_on_the_results": {"notes": ["In a separate calculation of its elastic constants at 0 K, a strain lowered the structure's energy, so it came out mechanically unstable. These values are for it undistorted.", "Through its 6 F, Ni shares edges with 6 Ni. That count leaves out Te.", "The strongest bonds, judged by their lengths, form layers, and the shortest contact between those is Te–F at 3.53 Å.", "The magnetic order is undecided, since the lowest states are too close to rank with confidence.", "Occupations of the d shells' natural orbitals, out of 1 for each spin, with U = 2.4 eV on Ni: Ni, majority 1.00 × 5 and minority 1.00 × 3, 0.10 × 2.", "The electrons with a U may settle in several states, and this is the lowest that a search found in this cell.", "The crystal comes out as a metal with its U, which suits insulators: a U favours moments, and an order of charges or orbitals that would open a gap can be missed."]}, "run_times": {"relaxation_and_ground_state": ["The learned potential PET-OMat, first guess at the structure, which DFT may not use (4 atoms): 10 s on 4 vCPUs (Intel Xeon).", "r²SCAN+U+rVV10 single point, 9 runs: from 6 s (4 atoms, 432 k-points, light settings) to 18 s (4 atoms, 1,600 k-points, spin-polarised, light settings) on 4 vCPUs (AMD EPYC), summing to 78 s.", "r²SCAN+U+rVV10 single point, 4 runs (spin-polarised, light settings): from 6 s (8 atoms, 216 k-points) to 29 s (16 atoms, 400 k-points) on 16 vCPUs (AMD EPYC), summing to 54 s.", "r²SCAN+U+rVV10 search for the lowest filling of the orbitals, 2 runs (4 atoms, 49 k-points, spin-polarised, light settings): 19 to 40 s each on 4 vCPUs (AMD EPYC).", "r²SCAN+U+rVV10 relaxation, 5 runs (spin-polarised): from 12 s (4 atoms, 675 k-points, 6 steps) to 2.8 min (16 atoms, 1,568 k-points, 4 steps) on 16 vCPUs (AMD EPYC), summing to 4.8 min.", "r²SCAN+U+rVV10 single point with band energies (4 atoms, 6,272 k-points, bands at 276 k-points, spin-polarised): 24 s on 16 vCPUs (AMD EPYC).", "r²SCAN+U+rVV10 single point with density of states (4 atoms, 2,000 k-points, spin-polarised): 15 s on 16 vCPUs (AMD EPYC).", "r²SCAN+U+rVV10+SOC single point with density of states (4 atoms, 2,000 k-points): 19 s on 16 vCPUs (AMD EPYC).", "Together these used 1.9 vCPU-hours."]}}